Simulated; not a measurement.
{"formula": "LiMgRhO4", "space_group": "Imma", "property": "refractive index and optical absorption", "method": {"name": "r²SCAN by independent particles, moved to HSE06's gap, without excitons, local fields, phonons or spin–orbit coupling", "program": "dft", "known_error": "We have no test on magnets, and in our tests on 54 other crystals with direct gaps over 1.2 eV, it missed the refractive index measured below the gap by 3% on average."}, "notes": ["The onsets share the error of HSE06's gap. In our one test on a magnet of a 4d or 5d metal HSE06's gap was about 2 eV wider than the measured one, and in 44 magnetic insulators of 3d metals it missed by 0.7 eV on average.", "The remaining notes are on the crystal's structure and ground state.", "r²SCAN can choose the wrong magnetic order, or give one to a crystal that really has none."], "caution": "Some of these results are doubtful; see the notes after them.", "values": {"refractive_index_at_long_wavelengths": 2.47, "electronic_permittivity": 6.12, "refractive_index_at_589_nm": 2.92, "refractive_index_at_589_nm_by_polarisation": {"along a": 2.41, "along b": 2.79, "along c": 3.46}, "birefringence_at_long_wavelengths": 0.601, "birefringence_at_589_nm": 1.05, "abbe_number": null, "onset_of_direct_absorption_at_1_per_μm_eV": 2.07, "onset_above_band_gap_eV": 0.18, "onset_of_direct_absorption_at_10_per_μm_eV": 2.56, "direct_absorption_at_589_nm_per_μm": 1.3, "efficiency_of_an_ideal_solar_cell_0.5_μm_thick_by_direct_absorption_percent": 18.2}, "structure": {"cell": {"a": 6.009, "b": 6.039, "c": 8.3}, "sites": [["Li", "4e", 0, 0.25, 0.6361], ["Mg", "4c", 0.25, 0.25, 0.25], ["Rh", "4a", 0, 0, 0], ["O", "8h", 0, 0.0183, 0.2275], ["O", "8i", 0.2195, 0.25, 0.0014]], "relaxed_in": "r²SCAN", "starting_structure": "a calculated one from the Alexandria database"}, "ground_state": {"method": "r²SCAN", "program": "dft", "energy_above_hull_meV_per_atom": 47, "magnetic_order": "antiferromagnetic"}, "notes_on_the_results": {"notes": ["Every transition is moved up by 1.31 eV, which makes the least direct gap 1.97 eV, as in HSE06. The band gap in HSE06 is 1.88 eV, and without phonons nothing is absorbed between the two.", "The transition across r²SCAN's least direct gap is forbidden or nearly so: its Kane energy 2|p|²/m is under 0.01 eV. The first transition at that point whose mean Kane energy is 1 eV or more lies 2.28 eV higher.", "Some polarisation reaches 1 per μm at 2.00 eV, and at 2.47 eV all of them do, a spread of 0.47 eV. By axis, it is first reached at 2.47 eV along a, 2.31 eV along b and 2.00 eV along c.", "Up to 9 eV, the mean ε₂, smoothed by 0.1 eV, has 6 peaks, of which the lowest in energy and the most prominent are 9.1 at 2.7 eV, 8.1 at 3.3 eV, 7.5 at 5.7 eV and 6.6 at 7.8 eV.", "Light of 589 nm lies above the direct gap, so the index there is the real part of a complex one, which we haven't tested and which can change fast with the wavelength. The mean index rises by 1.0168 from 656 to 486 nm, for an Abbe number of 1.9, which doesn't count, since the crystal absorbs at or near those wavelengths.", "Sunlight (AM1.5G) offers 17.4 mA/cm² above the band gap of 1.88 eV, of which a film 500 nm thick on a mirror, with no reflection at its front, absorbs 12.6 by direct transitions. With only the radiative loss of a perfect absorber with that gap, a film's efficiency would be 18.2%. That is as uncertain as the absorption near the edge.", "The shift exceeds the gap that it corrects, so the strength of the absorption near the edge is uncertain. Where that absorption is strong, the index is uncertain too, even at long wavelengths. In a magnet one shift for all transitions is crude, and those within an ion's own shell, which colour many such crystals, are missing.", "HSE06 can hold up moments and open a false gap in a compound of a 4d or 5d metal that is really a metal, as many ruthenates and molybdates are.", "The remaining notes are on the crystal's structure and ground state.", "Without a U, the gap in r²SCAN of a compound with moments on an open d shell can be several times too narrow.", "The ground state leaves out spin–orbit coupling, which is strong on Rh, and can change or remove the moments, and with them the order and any gap."]}, "run_times": {"this_property": ["HSE06 single point with band energies (28 atoms, 24 k-points, bands at 5 k-points, spin-polarised): 57 s on 16 vCPUs (Intel Xeon).", "r²SCAN single point with independent-particle optics (28 atoms, 144 k-points, 72-point k-mesh for the optics, 200 bands, k·p interpolation between the k-points, spin-polarised): 98 s on 16 vCPUs (Intel Xeon).", "r²SCAN single point with independent-particle optics (28 atoms, 144 k-points, 1 k-point for the optics, 55 empty bands, spin-polarised): 49 s on 16 vCPUs (Intel Xeon).", "Together these used 54 vCPU-minutes."]}}